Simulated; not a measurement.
{"formula": "MgHfPd", "space_group": "P4/nmm", "property": "optical response and colour of a metal", "method": {"name": "r²SCAN", "program": "dft", "known_error": "In our tests on 21 metals, its reflectance near 633 nm missed the measured one by 4 percentage points in the median, but by 19 to 28 in copper, TiN and AuAl₂, and in an earlier test by 38 in VN."}, "notes": ["The spectrum is that of independent particles, without local fields or spin–orbit coupling. The free electrons' damping isn't calculated, but taken as 0.1 eV. The transitions between bands are smeared by 0.1 eV, and their lifetimes, which would smooth peaks and dips, are left out.", "A reflectance is a flat surface's at normal incidence, and the colour is that of its mirror reflection in daylight. They and ε are means over polarisations. The film is free-standing and has that mean ε, and the sunlight is AM1.5G. The sphere is far smaller than the wavelength, and a value for a range is a mean over photon energy. The dip is the lowest clear local minimum from 390 to 750 nm, and its place is only rough.", "The lowest plasmon is taken as the first energy at which ε₁ rises through zero with an ε₂ under 2, or under 5 if that zero is sharp. The strongest peak of energy loss can lie far higher. Over 8 eV ε₁ often grazes zero, so the plasmon can be many eV wide, and another zero could have counted. Its energy hasn't been tested against measurement."], "values": {"unscreened_plasma_energy_of_free_electrons_eV": 5.15, "least_unscreened_plasma_energy_over_polarisations_eV": 4.36, "polarisation_of_plasmon_and_onset": "across c", "lowest_plasmon_eV": 12.2, "interband_onset_eV": null, "reflectance_percent": {"450 nm": 60, "550 nm": 57, "633 nm": 52, "650 nm": 51}, "permittivity_at_633_nm": {"ε1": 2.8, "ε2": 21}, "dip_in_reflectance": {"wavelength_nm": 680, "reflectance_percent": 51}, "interband_ε2": {"0.5 eV": 29, "0.75 eV": 29, "1 eV": 19, "1.25 eV": 16, "1.5 eV": 19, "2 eV": 21, "3 eV": 14, "5 eV": 6.8}, "colour_CIELAB": {"L*": 79, "a*": -2, "b*": -3, "C*": 3}, "sunlight_absorbed_by_an_opaque_piece_percent": 41, "daylight_through_a_10_nm_film_percent": 20, "width_of_hyperbolic_range_eV": 0.0, "absorption_of_a_small_sphere_in_water_um2_per_um3": {"400 to 700 nm": 14, "700 to 1350 nm": 6.9}, "mean_interband_ε2_from_800_to_2500_nm": 22}, "structure": {"origin_choice": 2, "cell": {"a": 3.289, "c": 10.219}, "sites": [["Mg", "2c", 0.25, 0.25, 0.0963], ["Hf", "2c", 0.25, 0.25, 0.4034], ["Pd", "2c", 0.25, 0.25, 0.7578]], "relaxed_in": "r²SCAN", "starting_structure": "a calculated one from the Alexandria database"}, "ground_state": {"method": "r²SCAN", "program": "dft", "energy_above_hull_meV_per_atom": 0, "magnetic_order": "none"}, "notes_on_the_results": {"notes": ["The free electrons' plasma energy is 5.15 eV (5.5 across c and 4.4 along c). The plasmon is given for light polarised across c, where the crystal conducts best. That polarisation's ε₁ first rises through zero at 1.54 eV, but with an ε₂ of 17 that is too damped to count as a plasmon. The lowest zero that is sharp, or has little loss, is the plasmon at 12.20 eV.", "Up to 8 eV, the mean ε₂ of the transitions between bands has a local peak of 22 at 2.2 eV. For light polarised across c, the ε₂ of the transitions between bands is already over 1 at 0.3 eV, the lowest energy that is looked at, so no onset is given. A clear window, in which it stays under 1 just above the plasmon, is looked for only where the plasmon lies under 5 eV.", "At 633 nm, by axis, ε is 4.9 + 18i across c and −1.4 + 26i along c. Depending on the polarisation, it reflects 48% across c and 59% along c, a contrast of 11 points.", "The absorption of a small sphere of it in water has no strong, clear peak between 0.5 and 5 eV, but rises to 66 μm² per μm³ by 5 eV. The sphere's plasmon needs ε₁ near −3.5 and a small ε₂.", "From 1.90 eV to 2.29 eV, ε₁ is negative for one polarisation and positive for another, and that is the widest of several such stretches. But to count as hyperbolic it has to be larger in size than ε₂ in both, and no such range is 0.05 eV wide. Within that stretch it comes nearest at 2.13 eV, where ε is 4.1 + 22i across c and −4.8 + 24i along c."]}, "run_times": {"this_property": ["r²SCAN single point with independent-particle optics (6 atoms, 588 k-points, 53 empty bands, k·p interpolation between the k-points): 21 min on 4 vCPUs (AMD EPYC)."]}}